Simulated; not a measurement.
{"formula": "NiRhGaAl", "space_group": "Pmmm", "property": "electric field gradients and quadrupole couplings", "method": {"name": "r²SCAN", "program": "our DFT code", "known_error": "In our tests on 74 crystals, 83 quadrupole couplings of various elements lay typically 10% from the measured ones, and within 25% four times in five, though small ones can be far off."}, "notes": ["The gradients are for atoms at rest. Vzz is the tensor's principal value of largest size. A coupling is the size of eQVzz/h, for the isotope's tabulated quadrupole moment Q (Stone, IAEA, INDC(NDS)-0833, 2021).", "The gradient at Ni is less sure than the known error says. In our repeats of gradients over 0.3 × 10²¹ V/m² that passed our other checks, our DFT code's and VASP's sizes differed by over a quarter at 17 of 48 sites of Ni and 12 of 44 of Ir, against 4% of all others."], "caution": "Some of these results are doubtful; see the notes after them.", "structure": {"cell": {"a": 3.264, "b": 3.928, "c": 3.97}, "sites": [["Ni", "1a", 0, 0, 0], ["Rh", "1g", 0, 0.5, 0.5], ["Ga", "1f", 0.5, 0.5, 0], ["Al", "1d", 0.5, 0, 0.5]], "relaxed_in": "r²SCAN", "starting_structure": "a calculated one from the Alexandria database"}, "values": {"sites": {"Ni": {"Vzz_1e21_V_per_m2": 0.95, "asymmetry": 0.85, "isotope": "61Ni", "quadrupole_coupling_size_MHz": 3.71, "highest_NQR_line_MHz": 2.07}, "Rh": {"Vzz_1e21_V_per_m2": 3.78, "asymmetry": 0.02}, "Ga": {"Vzz_1e21_V_per_m2": 1.9, "asymmetry": 0.09, "isotope": "69Ga", "quadrupole_coupling_size_MHz": 7.85, "highest_NQR_line_MHz": 3.93}, "Al": {"Vzz_1e21_V_per_m2": 1.06, "asymmetry": 0.78, "Vzz_axis": "along c", "isotope": "27Al", "quadrupole_coupling_size_MHz": 3.77, "highest_NQR_line_MHz": 1.03}}}, "ground_state": {"method": "r²SCAN", "program": "our DFT code", "energy_above_hull_meV_per_atom": 100, "magnetic_order": "none"}, "notes_on_the_results": {"notes": ["By Löwdin's projections, Al's p orbital along the axis of Vzz holds 0.74 electrons, and the two across it 0.75 each on average. These counts move charge from anions to cations, so they compare only between sites with like neighbours, and to about 0.03 electron. In our tests an imbalance of under 0.2 electron followed the gradient poorly.", "At Ni, Rh and Ga, a coarser mesh of k-points may change the gradient by up to a quarter, or by 0.04 × 10²¹ V/m² where it is small.", "Where the asymmetry is near 1, Vzz's sign and axis say little."]}, "run_times": {"this_property": ["Our DFT code, r²SCAN single point with electric field gradients, 2 runs (4 atoms): 30 s (19,200 k-points) and 37 s (7,560 k-points) on 16 vCPUs (Intel Xeon).", "Our DFT code, r²SCAN single point (4 atoms, 4,032 k-points): 58 s on 4 vCPUs (Intel Xeon).", "Together these used 22 vCPU-minutes."]}}